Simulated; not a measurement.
{"formula": "La10Sn3Bi3", "space_group": "P-62m", "property": "Bader charges", "method": {"name": "r²SCAN, with Bader's analysis of the density", "program": "our DFT code", "known_error": "In our tests on over 100 crystals, our DFT code's and VASP's mean charges of an element differed by 0.01 e in the median, and by about 0.3 e at most, in perchlorates, where our DFT code's match a calculation with all the electrons."}, "notes": ["Sites are numbered by element in the order of the structure's list, and are given only where an element's atoms differ by 0.05 e or more.", "A Bader charge is not an oxidation state: in a salt it's usually smaller, and in an alloy it also counts how the atoms share the space.", "Our own script averages the atoms' charges, and gives any maximum of the density on a bond between two like atoms of a non-metal or metalloid to those atoms.", "Electrons between the atoms, as in an electride, count as an atom's unless the density has a maximum there.", "The values leave out spin–orbit coupling.", "The remaining notes are on the crystal's structure and ground state.", "r²SCAN can give a metal moments that are too large, or that the real one lacks, and can choose the wrong order."], "structure": {"cell": {"a": 9.697, "c": 6.837}, "sites": [["La", "3f", 0.2576, 0, 0], ["La", "3g", 0.7414, 0, 0.5], ["La", "4h", "1/3", "2/3", 0.2446], ["Sn", "3f", 0.616, 0, 0], ["Bi", "3g", 0.3836, 0, 0.5]], "relaxed_in": "r²SCAN", "starting_structure": "a calculated one from the Alexandria database"}, "values": {"mean_charges_e": {"La": 1.1, "Sn": -1.96, "Bi": -1.73}, "charges_of_unlike_sites_e": {"La1": 1.18, "La2": 1.08, "La3": 1.07}, "mean_basin_volumes_Å3": {"La": 29.5, "Sn": 43.6, "Bi": 43.5}}, "ground_state": {"method": "r²SCAN", "program": "our DFT code", "energy_above_hull_meV_per_atom": 3, "magnetic_order": "ferromagnetic"}, "run_times": {"this_property": ["Our DFT code, r²SCAN single point with Bader charges (16 atoms, 200 k-points, spin-polarised): 8.3 min on 16 vCPUs (AMD EPYC)."]}}